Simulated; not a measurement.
{"formula": "K2Te", "space_group": "Fm-3m", "property": "the gap in a hybrid whose share of exact exchange follows the crystal's screening", "method": {"name": "a dielectric-dependent hybrid, starting from the crystal as relaxed in r²SCAN+rVV10", "program": "dft", "run_in": "DD-r²SCANH with spin–orbit coupling", "in_general": "DD-r²SCANH is r²SCAN with a share 1/ε∞ of exact exchange at every range. Elements beyond Ni bring spin–orbit coupling, except beside some lanthanides. Zero-point motion, narrowing wide gaps by up to 1 eV, is omitted. Allowing for both, over 39 solids (Riemelmoser et al., 2026, Nat. Commun. 17, 8323) its mean error was 0.1 eV for gaps under 4.5 eV and 0.4 above. HSE06 rivals it only below 2 eV. The DFT code gives the permittivity and the levels, and our own scripts find the band edges among them.", "caveats": ["This hybrid has no fitted number, but its authors chose r²SCAN as its base by agreement with measured band gaps, and this crystal may have been among those compared."]}, "notes": ["That share is the inverse of the electronic permittivity, which by perturbation theory in r²SCAN is 3.24."], "values": {"band_gap_by_DD-r²SCANH_in_eV": 3.9, "excess_of_the_least_direct_gap_over_the_band_gap_by_DD-r²SCANH_in_eV": 0.06, "electronic_permittivity_by_r²SCAN": 3.24}, "structure": {"cell": {"a": 8.12}, "sites": [["K", "8c", 0.25, 0.25, 0.25], ["Te", "4a", 0, 0, 0]], "relaxed_in": "r²SCAN+rVV10", "starting_structure": "a measured one from the Crystallography Open Database"}, "notes_on_the_results": {"notes": ["The DFT code calculated the crystal as relaxed in r²SCAN+rVV10, with no atom moved, in the dielectric-dependent hybrid DD-r²SCANH, which here is r²SCAN with 30.9% exact exchange at every range.", "Band gap in DD-r²SCANH, with spin–orbit coupling: 3.90 eV, indirect, from L to Γ. The least direct gap is 3.95 eV, at Γ. Without the coupling the band gap is 4.13 eV."]}, "run_times": {"this_calculation": ["r²SCAN DFPT permittivity and Born charges with their ground state (3 atoms, 5×5×5 k-mesh, 5×5×5 k-mesh for the density and further k-points of its own for the field's response): 7 s on 4 vCPUs (AMD EPYC).", "r²SCAN-based global hybrid single point with band energies (3 atoms, 4×4×4 k-mesh, bands at 1 k-point): 6 s on 16 vCPUs (AMD EPYC).", "r²SCAN+SOC single point with band energies (3 atoms, 4×4×4 k-mesh, with a search for the band edges over many further k-points): 3 s on 16 vCPUs (AMD EPYC).", "r²SCAN-based global hybrid+SOC single point (3 atoms, 4×4×4 k-mesh): 18 s on 16 vCPUs (AMD EPYC).", "Together these used 7.7 vCPU-minutes."]}}